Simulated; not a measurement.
{"formula": "PbInBr2Cl", "space_group": "Cmcm", "property": "refractive index and optical absorption", "method": {"name": "r²SCAN with spin–orbit coupling, by independent particles, with the shift that would give HSE06's gap without the coupling, and without excitons, local fields or phonons", "program": "dft", "known_error": "In our tests it missed 15 measured gaps of compounds of Tl, Pb or Bi by 0.4 eV on average, mostly too low, and eight refractive indices were 4% too high."}, "notes": ["Each transition is smeared by 0.1 eV, which limits how well an onset is placed.", "If this is a halide perovskite, its gap with the coupling is far too narrow: in our tests by 0.5 eV with germanium, and in static cubic cells by 1.1 to 2.1 with tin and 1.5 with lead.", "The remaining notes are on the crystal's structure and ground state.", "Without spin–orbit coupling, the gap in r²SCAN+rVV10 of a halide of Tl or Pb is typically about 10% too narrow.", "With spin–orbit coupling a gap in r²SCAN+rVV10 is usually too narrow, so it needn't be nearer the real one than the gap without."], "values": {"refractive_index_at_long_wavelengths": 2.33, "electronic_permittivity": 5.42, "refractive_index_at_589_nm": 2.54, "refractive_index_at_589_nm_by_polarisation": {"along a": 2.67, "along b": 2.53, "along c": 2.42}, "birefringence_at_long_wavelengths": 0.175, "birefringence_at_589_nm": 0.243, "abbe_number": null, "onset_of_direct_absorption_at_1_per_μm_eV": 2.42, "onset_above_band_gap_eV": 0.11, "onset_of_direct_absorption_at_10_per_μm_eV": 3.0, "direct_absorption_at_589_nm_per_μm": 0, "efficiency_of_an_ideal_solar_cell_0.5_μm_thick_by_direct_absorption_percent": 13.4}, "structure": {"cell": {"a": 4.394, "b": 13.906, "c": 10.608}, "sites": [["Pb", "4a", 0, 0, 0], ["In", "4c", 0, 0.2621, 0.25], ["Br", "8f", 0, 0.3567, 0.5573], ["Cl", "4c", 0, 0.9203, 0.25]], "relaxed_in": "r²SCAN+rVV10", "starting_structure": "a calculated one from the Alexandria database"}, "ground_state": {"method": "r²SCAN+rVV10", "program": "dft", "energy_above_hull_meV_per_atom": 39, "magnetic_order": "none"}, "notes_on_the_results": {"notes": ["Every transition is moved up by 0.37 eV, which without the coupling would make the least direct gap 2.80 eV, as in HSE06. The coupling narrows r²SCAN's least direct gap by 0.50 eV, to 1.94 eV, which the shift makes 2.31 eV. The band gap is taken as 2.31 eV too, since the change in r²SCAN's would leave the one in HSE06 at 2.31 eV, above that direct gap.", "Some polarisation reaches 1 per μm at 2.37 eV, and at 2.49 eV all of them do, a spread of 0.12 eV. By axis, it is first reached at 2.49 eV along a, 2.42 eV along b and 2.37 eV along c.", "Up to 9 eV, the mean ε₂, smoothed by 0.1 eV, has peaks of 4.8 at 3.6 eV and 8.2 at 5.4 eV.", "The mean index rises by 0.2239 from 656 to 486 nm, for an Abbe number of 6.9, which doesn't count, since the crystal absorbs at or near those wavelengths.", "Sunlight (AM1.5G) offers 8.8 mA/cm² above the band gap of 2.31 eV, of which a film 500 nm thick on a mirror, with no reflection at its front, absorbs 7.2. With only the radiative loss of a perfect absorber with that gap, a film's efficiency would be 13.4%.", "Without the coupling, by the same functional and shift, absorption would reach 1 per μm at 3.02 eV, which is 0.22 eV above its band gap of 2.80 eV; the spread between polarisations would be 0.38 eV; the index at 589 nm would be 2.42; the Abbe number would be 10.3; a film's efficiency would be 5.1%."]}, "run_times": {"this_property": ["r²SCAN single point, 2 runs (10 atoms): 6 s (48 k-points) and 9 s (144 k-points) on 4 vCPUs (AMD EPYC).", "r²SCAN single point with band energies, 3 runs (10 atoms, 48 k-points): from 7 s (bands at 7 k-points) to 13 s (bands at 52 k-points) on 4 vCPUs (AMD EPYC), summing to 29 s.", "HSE06 single point with band energies (10 atoms, 48 k-points, bands at 4 k-points): 15 s on 16 vCPUs (AMD EPYC).", "r²SCAN+SOC single point with band energies (10 atoms, 48 k-points, with a search for the band edges over many further k-points): 12 s on 16 vCPUs (AMD EPYC).", "r²SCAN+SOC single point with independent-particle optics (10 atoms, 96 k-points, 2,592-point k-mesh for the optics, 210 bands): 6.8 min on 16 vCPUs (AMD EPYC).", "r²SCAN single point with independent-particle optics (10 atoms, 96 k-points, 2,592-point k-mesh for the optics, 105 bands): 75 s on 16 vCPUs (AMD EPYC).", "r²SCAN single point with independent-particle optics (10 atoms, 81 k-points, 105 bands, k·p interpolation between the k-points): 33 s on 4 vCPUs (AMD EPYC).", "Together these used 2.4 vCPU-hours."]}}